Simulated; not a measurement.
{"formula": "BiTeO4", "space_group": "C2", "property": "infrared spectrum", "method": {"name": "r²SCAN, from the harmonic vibrations at Γ and the Born charges", "program": "dft", "known_error": "In our tests of r²SCAN on 200 measured infrared and Raman lines of 41 crystals, half of the frequencies were within 1.6% and nine in ten within 7%, soft ones worst, but no intensity was compared with a measurement."}, "notes": ["By symmetry, the optical modes are 34A + 35B, seen in both Raman and infrared spectra.", "Only a few kinds of bond are examined in naming a mode's motion, so it may also stretch others.", "The lines are at their harmonic, transverse frequencies. Stability away from Γ wasn't calculated. Intensities are areas, averaged over directions and for a mole of the formula as it's written. A relative one has the largest as 100. Brackets give the direction of the field that is absorbed. Only the main shares of the kinetic energy are given.", "r²SCAN can greatly overstate the polar distortion of a salt of Pb or Bi, and the frequencies and the static permittivity may then be well off.", "The values leave out spin–orbit coupling.", "The remaining notes are on the crystal's structure and ground state.", "With spin–orbit coupling a gap in r²SCAN is usually too narrow, so it needn't be nearer the real one than the gap without."], "caution": "Some of these results are doubtful; see the notes after them.", "structure": {"cell": {"a": 12.788, "b": 5.608, "c": 10.306, "beta": 114.56}, "sites": [["Bi", "2a", 0, 0, 0], ["Bi", "2b", 0, 0.0673, 0.5], ["Bi", "4c", 0.2251, 0.5085, 0.0986], ["Te", "4c", -0.0006, 0.552, 0.2493], ["Te", "4c", 0.2328, 0.6301, 0.6354], ["O", "4c", 0.0685, 0.767, 0.4058], ["O", "4c", 0.0784, 0.331, 0.9065], ["O", "4c", 0.1003, 0.6675, 0.1662], ["O", "4c", 0.0989, 0.3019, 0.3584], ["O", "4c", 0.1033, 0.7924, 0.874], ["O", "4c", 0.111, 0.4527, 0.6699], ["O", "4c", 0.1833, 0.9416, 0.6541], ["O", "4c", 0.1849, 0.148, 0.1585]], "relaxed_in": "r²SCAN", "starting_structure": "a calculated one from the Alexandria database"}, "values": {"infrared_active_lines": 69, "strongest_line_cm-1": 328, "its_intensity_km_per_mol": 480, "total_intensity_km_per_mol": 6411, "highest_polar_longitudinal_frequency_cm-1": 741, "lines": [{"frequency_cm-1": 55, "symmetry": "A (∥ b)", "relative_intensity": 0, "raman_active": true, "kinetic_energy": "Bi 57%, Te 34%"}, {"frequency_cm-1": 55, "symmetry": "B (⊥ b)", "relative_intensity": 14, "raman_active": true, "kinetic_energy": "Bi 68%, Te 25%"}, {"frequency_cm-1": 60, "symmetry": "A (∥ b)", "relative_intensity": 2, "raman_active": true, "kinetic_energy": "Bi 46%, Te 35%, O 19%"}, {"frequency_cm-1": 63, "symmetry": "B (⊥ b)", "relative_intensity": 24, "raman_active": true, "kinetic_energy": "Bi 84%"}, {"frequency_cm-1": 70, "symmetry": "A (∥ b)", "relative_intensity": 2, "raman_active": true, "kinetic_energy": "Bi 60%, Te 27%"}, {"frequency_cm-1": 83, "symmetry": "A (∥ b)", "relative_intensity": 9, "raman_active": true, "kinetic_energy": "Bi 89%"}, {"frequency_cm-1": 85, "symmetry": "B (⊥ b)", "relative_intensity": 8, "raman_active": true, "kinetic_energy": "Bi 75%, Te 19%"}, {"frequency_cm-1": 87, "symmetry": "B (⊥ b)", "relative_intensity": 2, "raman_active": true, "kinetic_energy": "Bi 57%, Te 31%"}, {"frequency_cm-1": 109, "symmetry": "A (∥ b)", "relative_intensity": 0, "raman_active": true, "kinetic_energy": "Bi 61%, O 20%, Te 19%"}, {"frequency_cm-1": 112, "symmetry": "B (⊥ b)", "relative_intensity": 32, "raman_active": true, "kinetic_energy": "Bi 73%, O 15%"}, {"frequency_cm-1": 119, "symmetry": "B (⊥ b)", "relative_intensity": 6, "raman_active": true, "kinetic_energy": "Bi 40%, Te 38%, O 22%"}, {"frequency_cm-1": 119, "symmetry": "A (∥ b)", "relative_intensity": 35, "raman_active": true, "kinetic_energy": "Bi 49%, O 33%, Te 18%"}, {"frequency_cm-1": 125, "symmetry": "B (⊥ b)", "relative_intensity": 45, "raman_active": true, "kinetic_energy": "O 48%, Te 27%, Bi 25%"}, {"frequency_cm-1": 130, "symmetry": "A (∥ b)", "relative_intensity": 0, "raman_active": true, "kinetic_energy": "Te 64%, Bi 25%"}, {"frequency_cm-1": 135, "symmetry": "B (⊥ b)", "relative_intensity": 0, "raman_active": true, "kinetic_energy": "Bi 56%, Te 24%, O 20%"}, {"frequency_cm-1": 153, "symmetry": "A (∥ b)", "relative_intensity": 12, "raman_active": true, "kinetic_energy": "Te 52%, O 41%"}, {"frequency_cm-1": 155, "symmetry": "B (⊥ b)", "relative_intensity": 10, "raman_active": true, "kinetic_energy": "Te 41%, Bi 33%, O 27%"}, {"frequency_cm-1": 164, "symmetry": "B (⊥ b)", "relative_intensity": 45, "raman_active": true, "kinetic_energy": "O 63%, Bi 26%"}, {"frequency_cm-1": 165, "symmetry": "A (∥ b)", "relative_intensity": 0, "raman_active": true, "kinetic_energy": "O 68%, Te 27%"}, {"frequency_cm-1": 170, "symmetry": "B (⊥ b)", "relative_intensity": 36, "raman_active": true, "kinetic_energy": "O 50%, Te 40%"}, {"frequency_cm-1": 174, "symmetry": "A (∥ b)", "relative_intensity": 10, "raman_active": true, "kinetic_energy": "O 68%, Te 19%"}, {"frequency_cm-1": 186, "symmetry": "B (⊥ b)", "relative_intensity": 31, "raman_active": true, "kinetic_energy": "O 65%, Te 21%"}, {"frequency_cm-1": 195, "symmetry": "A (∥ b)", "relative_intensity": 13, "raman_active": true, "kinetic_energy": "O 50%, Te 38%"}, {"frequency_cm-1": 197, "symmetry": "A (∥ b)", "relative_intensity": 0, "raman_active": true, "kinetic_energy": "Te 62%, O 26%"}, {"frequency_cm-1": 210, "symmetry": "B (⊥ b)", "relative_intensity": 14, "raman_active": true, "kinetic_energy": "O 51%, Te 38%"}, {"frequency_cm-1": 226, "symmetry": "B (⊥ b)", "relative_intensity": 53, "raman_active": true, "kinetic_energy": "O 60%, Te 33%"}, {"frequency_cm-1": 238, "symmetry": "A (∥ b)", "relative_intensity": 10, "raman_active": true, "kinetic_energy": "O 77%, Te 22%"}, {"frequency_cm-1": 250, "symmetry": "B (⊥ b)", "relative_intensity": 2, "raman_active": true, "kinetic_energy": "O 93%"}, {"frequency_cm-1": 257, "symmetry": "A (∥ b)", "relative_intensity": 0, "raman_active": true, "kinetic_energy": "O 90%"}, {"frequency_cm-1": 263, "symmetry": "B (⊥ b)", "relative_intensity": 0, "raman_active": true, "kinetic_energy": "O 93%"}, {"frequency_cm-1": 269, "symmetry": "A (∥ b)", "relative_intensity": 3, "raman_active": true, "kinetic_energy": "O 97%"}, {"frequency_cm-1": 270, "symmetry": "B (⊥ b)", "relative_intensity": 52, "raman_active": true, "kinetic_energy": "O 91%"}, {"frequency_cm-1": 282, "symmetry": "B (⊥ b)", "relative_intensity": 9, "raman_active": true, "kinetic_energy": "O 94%"}, {"frequency_cm-1": 296, "symmetry": "A (∥ b)", "relative_intensity": 3, "raman_active": true, "kinetic_energy": "O 95%"}, {"frequency_cm-1": 299, "symmetry": "A (∥ b)", "relative_intensity": 0, "raman_active": true, "kinetic_energy": "O 98%"}, {"frequency_cm-1": 328, "symmetry": "B (⊥ b)", "relative_intensity": 100, "raman_active": true, "kinetic_energy": "O 63%, Te 35%"}, {"frequency_cm-1": 341, "symmetry": "B (⊥ b)", "relative_intensity": 24, "raman_active": true, "kinetic_energy": "O 94%"}, {"frequency_cm-1": 343, "symmetry": "A (∥ b)", "relative_intensity": 16, "raman_active": true, "kinetic_energy": "O 88%"}, {"frequency_cm-1": 357, "symmetry": "B (⊥ b)", "relative_intensity": 86, "raman_active": true, "kinetic_energy": "O 82%, Te 16%"}, {"frequency_cm-1": 358, "symmetry": "A (∥ b)", "relative_intensity": 47, "raman_active": true, "kinetic_energy": "O 65%, Te 33%"}, {"frequency_cm-1": 374, "symmetry": "A (∥ b)", "relative_intensity": 0, "raman_active": true, "kinetic_energy": "O 92%"}, {"frequency_cm-1": 375, "symmetry": "B (⊥ b)", "relative_intensity": 5, "raman_active": true, "kinetic_energy": "O 92%"}, {"frequency_cm-1": 383, "symmetry": "B (⊥ b)", "relative_intensity": 27, "raman_active": true, "kinetic_energy": "O 67%, Te 31%"}, {"frequency_cm-1": 389, "symmetry": "A (∥ b)", "relative_intensity": 8, "raman_active": true, "kinetic_energy": "O 94%"}, {"frequency_cm-1": 407, "symmetry": "A (∥ b)", "relative_intensity": 6, "raman_active": true, "kinetic_energy": "O 87%"}, {"frequency_cm-1": 408, "symmetry": "B (⊥ b)", "relative_intensity": 3, "raman_active": true, "kinetic_energy": "O 95%"}, {"frequency_cm-1": 423, "symmetry": "A (∥ b)", "relative_intensity": 0, "raman_active": true, "kinetic_energy": "O 97%"}, {"frequency_cm-1": 431, "symmetry": "A (∥ b)", "relative_intensity": 50, "raman_active": true, "kinetic_energy": "O 87%"}, {"frequency_cm-1": 436, "symmetry": "B (⊥ b)", "relative_intensity": 6, "raman_active": true, "kinetic_energy": "O 99%"}, {"frequency_cm-1": 439, "symmetry": "B (⊥ b)", "relative_intensity": 18, "raman_active": true, "kinetic_energy": "O 90%"}, {"frequency_cm-1": 451, "symmetry": "A (∥ b)", "relative_intensity": 3, "raman_active": true, "kinetic_energy": "O 93%"}, {"frequency_cm-1": 490, "symmetry": "B (⊥ b)", "relative_intensity": 27, "raman_active": true, "kinetic_energy": "O 97%", "motion": "stretches Te–O"}, {"frequency_cm-1": 498, "symmetry": "B (⊥ b)", "relative_intensity": 22, "raman_active": true, "kinetic_energy": "O 93%"}, {"frequency_cm-1": 503, "symmetry": "A (∥ b)", "relative_intensity": 32, "raman_active": true, "kinetic_energy": "O 97%", "motion": "stretches Te–O"}, {"frequency_cm-1": 514, "symmetry": "A (∥ b)", "relative_intensity": 17, "raman_active": true, "kinetic_energy": "O 96%"}, {"frequency_cm-1": 539, "symmetry": "A (∥ b)", "relative_intensity": 19, "raman_active": true, "kinetic_energy": "O 96%", "motion": "stretches Te–O"}, {"frequency_cm-1": 539, "symmetry": "B (⊥ b)", "relative_intensity": 98, "raman_active": true, "kinetic_energy": "O 94%", "motion": "stretches Te–O"}, {"frequency_cm-1": 568, "symmetry": "A (∥ b)", "relative_intensity": 13, "raman_active": true, "kinetic_energy": "O 94%", "motion": "stretches Te–O"}, {"frequency_cm-1": 577, "symmetry": "B (⊥ b)", "relative_intensity": 72, "raman_active": true, "kinetic_energy": "O 95%", "motion": "stretches Te–O"}, {"frequency_cm-1": 603, "symmetry": "B (⊥ b)", "relative_intensity": 0, "raman_active": true, "kinetic_energy": "O 97%", "motion": "stretches Te–O"}, {"frequency_cm-1": 619, "symmetry": "B (⊥ b)", "relative_intensity": 7, "raman_active": true, "kinetic_energy": "O 93%", "motion": "stretches Te–O"}, {"frequency_cm-1": 629, "symmetry": "A (∥ b)", "relative_intensity": 0, "raman_active": true, "kinetic_energy": "O 96%", "motion": "stretches Te–O"}, {"frequency_cm-1": 637, "symmetry": "A (∥ b)", "relative_intensity": 24, "raman_active": true, "kinetic_energy": "O 96%", "motion": "stretches Te–O"}, {"frequency_cm-1": 657, "symmetry": "B (⊥ b)", "relative_intensity": 73, "raman_active": true, "kinetic_energy": "O 96%", "motion": "stretches Te–O"}, {"frequency_cm-1": 683, "symmetry": "A (∥ b)", "relative_intensity": 23, "raman_active": true, "kinetic_energy": "O 94%", "motion": "stretches Te–O"}, {"frequency_cm-1": 694, "symmetry": "B (⊥ b)", "relative_intensity": 15, "raman_active": true, "kinetic_energy": "O 94%", "motion": "stretches Te–O"}, {"frequency_cm-1": 720, "symmetry": "A (∥ b)", "relative_intensity": 1, "raman_active": true, "kinetic_energy": "O 99%", "motion": "stretches Te–O"}, {"frequency_cm-1": 723, "symmetry": "B (⊥ b)", "relative_intensity": 3, "raman_active": true, "kinetic_energy": "O 99%", "motion": "stretches Te–O"}, {"frequency_cm-1": 739, "symmetry": "A (∥ b)", "relative_intensity": 1, "raman_active": true, "kinetic_energy": "O 91%", "motion": "stretches Te–O"}]}, "ground_state": {"method": "r²SCAN", "program": "dft", "energy_above_hull_meV_per_atom": 0, "magnetic_order": "none"}, "notes_on_the_results": {"notes": ["The second strongest line, at 539 cm⁻¹, is 98% as strong as the strongest, so a small error could make them change places.", "The Born charges, as means over directions and each element's atoms, are 4.81 for Bi, 5.29 for Te and −2.53 for O. A line's dipole needn't follow from the mean Born charges, since their principal values run from 3.33 to 6.06 for Bi, from 2.84 to 6.92 for Te and from −4.39 to −1.19 for O.", "The remaining notes are on the crystal's structure and ground state.", "Without spin–orbit coupling, a wide gap in r²SCAN of an oxide of Bi is typically within about 10% of the measured edge of absorption."]}, "run_times": {"this_property": ["r²SCAN DFPT Γ-point phonons, permittivity and Born charges with their ground state (24 atoms, 30 k-points, further k-points of its own for the field's response): 97 s on 16 vCPUs (AMD EPYC)."]}}